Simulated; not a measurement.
{"formula": "BaPdIn2Sn", "space_group": "I4mm", "property": "plasma frequency and Fermi velocity", "method": {"name": "r²SCAN", "program": "The DFT code and BoltzTraP2 26.3.1", "known_error": "In our tests on 28 metals, its plasma frequencies missed the measured ones by 13% in the median and were mostly too high, most of all in the magnets Fe and FeSn, at 1.7 and 2.6 times the measured."}, "notes": ["BoltzTraP2 interpolated the bands from 153 irreducible k-points. The sums over the Fermi surface are at 300 K, without spin–orbit coupling. The plasma frequency is Drude's, unscreened. All electrons are taken to have one mean free path λ, which isn't calculated. Correlations that make electrons heavier are left out."], "values": {"plasma_frequency_eV": 5.06, "rms_fermi_velocity_1e5_m_per_s": 8.09, "resistivity_times_mean_free_path_1e-16_ohm_m2": 15.9, "lowest_plasma_frequency_eV": 4.64, "highest_plasma_frequency_eV": 5.25, "resistivity_times_mean_free_path_along_best_axis_1e-16_ohm_m2": 14.4, "resistivity_times_mean_free_path_along_worst_axis_1e-16_ohm_m2": 19.9}, "structure": {"cell": {"a": 4.792, "c": 11.825}, "sites": [["Ba", "2a", 0, 0, 0], ["Pd", "2a", 0, 0, 0.366], ["In", "4b", 0, 0.5, 0.2578], ["Sn", "2a", 0, 0, 0.5929]], "relaxed_in": "r²SCAN", "starting_structure": "a calculated one from the Open Quantum Materials Database"}, "ground_state": {"method": "r²SCAN", "program": "dft", "energy_above_hull_meV_per_atom": 0, "magnetic_order": "none"}, "notes_on_the_results": {"notes": ["The plasma frequency is 5.25 eV in the ab plane and 4.64 along c, with a root mean square of 5.06.", "The resistivity times λ is 14.4 × 10⁻¹⁶ Ω m² in the ab plane and 19.9 along c, with a harmonic mean of 15.9."]}, "run_times": {"this_property": ["r²SCAN single point with band energies, 2 runs (5 atoms, 400 k-points): 14 s (bands at 60 k-points) and 20 s (bands at 153 k-points) on 4 vCPUs (AMD EPYC).", "r²SCAN single point with band energies (5 atoms, 400 k-points, bands at 320 k-points): 21 s on 16 vCPUs (AMD EPYC).", "BoltzTraP2, band interpolation and Boltzmann transport, 2 runs (5 atoms, 3 bands): 8 s (60 irreducible k-points) and 8 s (153 irreducible k-points) on 4 vCPUs (AMD EPYC).", "Together these used 8.9 vCPU-minutes."]}}